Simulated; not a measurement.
{"formula": "ScMoAl", "space_group": "Amm2", "property": "plasma frequency and Fermi velocity", "method": {"name": "r²SCAN", "program": "The DFT code and BoltzTraP2 26.3.1", "known_error": "In our tests on 28 metals, its plasma frequencies missed the measured ones by 13% in the median and were mostly too high, most of all in the magnets Fe and FeSn, at 1.7 and 2.6 times the measured."}, "notes": ["BoltzTraP2 interpolated the bands from 3168 irreducible k-points. The sums over the Fermi surface are at 300 K, without spin–orbit coupling. The plasma frequency is Drude's, unscreened. All electrons are taken to have one mean free path λ, which isn't calculated. Correlations that make electrons heavier are left out."], "values": {"plasma_frequency_eV": 2.59, "rms_fermi_velocity_1e5_m_per_s": 2.6, "resistivity_times_mean_free_path_1e-16_ohm_m2": 21.9, "lowest_plasma_frequency_eV": 1.63, "highest_plasma_frequency_eV": 3.07, "resistivity_times_mean_free_path_along_best_axis_1e-16_ohm_m2": 15.5, "resistivity_times_mean_free_path_along_worst_axis_1e-16_ohm_m2": 41.2}, "structure": {"cell": {"a": 8.864, "b": 5.322, "c": 9.144}, "sites": [["Sc", "4c", 0.1834, 0, 0], ["Sc", "4c", 0.3158, 0, 0.3383], ["Mo", "2a", 0, 0, 0.5008], ["Mo", "2b", 0.5, 0, 0.8396], ["Mo", "4d", 0, 0.2386, 0.2549], ["Al", "4c", 0.2497, 0, 0.6785], ["Al", "4e", 0.5, 0.2462, 0.0846]], "relaxed_in": "r²SCAN", "starting_structure": "a calculated one from the Alexandria database"}, "ground_state": {"method": "r²SCAN", "program": "dft", "energy_above_hull_meV_per_atom": 45, "magnetic_order": "none"}, "notes_on_the_results": {"notes": ["The plasma frequency is 3.07 eV along b, 2.84 along c and 1.63 along a, with a root mean square of 2.59. On their own k-mesh, these sums have 0.68 states per eV and atom at the Fermi level.", "The resistivity times λ is 15.5 × 10⁻¹⁶ Ω m² along b, 20.8 along c and 41.2 along a, with a harmonic mean of 21.9."]}, "run_times": {"this_property": ["r²SCAN single point with band energies, 11 runs (12 atoms, 216 k-points): from 10 s (bands at 78 k-points) to 84 s (bands at 1,056 k-points) on 16 vCPUs, summing to 6.3 min.", "BoltzTraP2, band interpolation and Boltzmann transport, 4 runs (12 atoms, 8 bands): from 3 s (78 irreducible k-points) to 8 s (1,144 irreducible k-points) on 4 vCPUs, summing to 20 s.", "BoltzTraP2, band interpolation and Boltzmann transport (12 atoms, 8 bands, 3,168 irreducible k-points): 36 s on 32 vCPUs (AMD EPYC).", "Together these used 2.0 vCPU-hours."]}}